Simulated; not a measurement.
{"step": "SiCl* + H* → HCl* + Si*", "covered_by": "SiCl*, 10 in the cell, or 9.6 a nm²", "face": "δ-Ni₂Si(100)", "about": "Part of a network of reactions for the thermal atomic layer deposition of Ni2Si on itself. The slab was cut from the crystal at rev-vdW-DF2's lattice (a = 5.016, b = 3.715, c = 7.040 Å), and is 6.9 Å thick, with its lowest 44% of atoms held and Ni outermost. In rev-vdW-DF2 it had the lowest surface energy, by only 1 to 3%, of 57 endings of 9 low-index faces that aren't polar, each in its smallest cell, at chemical potentials midway between those of the film's equilibria with its two neighbouring solids. In rev-vdW-DF2's tests of this slab with Cl, CO and an adatom, a finer k-mesh than the energies' moved an energy of adsorption by up to 0.007 eV (0.5%), a wider cell (where the site was the same) by 0.009 eV (0.7%), and more held layers by 0.07 eV (5.0%), where the percentages are of those energies' mean size. The film is taken to be this form of the crystal, though it may grow in another, or be amorphous.", "method": "Plane-wave PAW DFT in our DFT code. rev-vdW-DF2 made the structures and vibrations, from starts that learned potentials proposed, and r²SCAN+rVV10, optB88-vdW and RPBE are single points on those structures. optB88-vdW is close kin to rev-vdW-DF2, so their agreement shows little. RPBE has no dispersion, so it binds large fragments too weakly, to the slab and to each other. A star marks what is adsorbed. Energies are electronic, with no zero-point energy unless they say so. PET-MAD ran with D3 dispersion. The slab is Ni48Si24, with its lowest 32 atoms held, in a cell of 1.05 nm² by 25 Å, with a dipole correction. Its k-mesh is 2×2 shifted for structures and 3×3 for energies, which are extrapolated from a Gaussian smearing of 0.2 eV. Each energy had a search for lower electronic states. rev-vdW-DF2's also tested for a magnet, and the other methods have spin only where it found one. In a bond or a structure the slab's atoms are marked (s) and the layer's (l), and z is from the slab's highest atom under the layer alone. Atoms count as bonded within 1.22 times the sum of their covalent radii plus 0.1 Å, and hollows of different stacking aren't told apart. Wavenumbers are with the slab held still, so by the reduced mass the stretch of a bond to one of its atoms is too low, by up to about half where that atom is much the lighter. The layer is held still too, so the stretch of a heavy atom's bond to one of its light atoms can be several times too low. The layer's copies are spectators, and whatever the equation names is added to them. Every structure has that same count, which stay whole on the slab but are arranged anew, and its energy is taken against the layer alone, as its own search arranged it, which needn't be the lowest way. What is added can squeeze the spectators into the rest of a small cell, which can cost more than on a wide face at this coverage. Only a metal atom that is added, bare or in a complex, may bond to spectators, and not if one of its ligands is their like. Any other bond to one counts as another species, and so as another step. Whether such a layer would form, or last at a process's temperature, isn't tested here. Each reactant and product is at its lowest found, in a cell of its own with the whole layer.", "the_layer_alone_in_rev-vdW-DF2": {"copies_by_their_bonds": {"Si to 2 Ni": 4, "Si to 3 Ni and 1 Si": 4, "Si to 3 Ni and 3 Si": 2}, "contacts_of_bonding_length_between_copies": {"Si–Si": 8, "Cl–Si": 2}}, "search": "The learned potential PET-MAD began 36 scans and 80 guesses with the bonds half made, tried tops in 64 further arrangements of the spectators, and refined the lowest.", "known_errors": ["Against 15 barriers of small molecules on Ru, Rh, Ir and NiAl, derived from measurements (three are those of functionals that match molecular beams, one of them RPBE), the mean absolute error was 0.41 eV (46% of the mean size) in rev-vdW-DF2, 0.50 (55%) in r²SCAN+rVV10, 0.35 (39%) in optB88-vdW and 0.16 (18%) in RPBE. On average rev-vdW-DF2 put the 7 from the gas 0.56 eV (77%) too low, the 5 splittings on the surface 0.29 eV (31%) too low and the 3 recombinations 0.28 eV (22%) too high. In rev-vdW-DF2, 29 differences between them of over 0.2 eV (0.87 on average) were 58% off, and 86% had the right sign. So rev-vdW-DF2 missed our pass mark (0.2 eV and 25%, with differences under 50% off and 85% right in sign). RPBE met it. Trends between faces are barely tested. No measured case had a halogen, a precursor or a large ligand, or was on Mo or a silicide.", "That check is of clean faces. Among spectators only two values were checked, water's binding among O on Ru and CO's barrier to burning among O on Rh (with 0.44 of a layer, against the measured 0.5), and the mean absolute error was 0.18 eV (20% of the mean size) in rev-vdW-DF2, 0.33 (37%) in r²SCAN+rVV10, 0.18 (21%) in optB88-vdW and 0.27 (30%) in RPBE. These are too few for a pass.", "A lower arrangement may exist. A fragment that is no step's reactant has seldom had such a start.", "Of 161 random states and tops on covered faces, a search twice as long from another seed found one lower by over 0.1 eV for 29 (18%), by 1.12 eV at most, and only a higher one for 25. It found one for 1 of the 2 that had none.", "In 14 random cases with no spin in the narrower cells, VASP's r²SCAN+rVV10 gave the saddles' heights over their two ends within 0.008 eV of this program's on average (1.0% of their mean size), and 0.04 eV at worst."], "outcome": "Its barrier is unknown, which doesn't show that the step is slow. The search with the potential found no path from these reactants to these products. That may mean that the layer leaves it no room or reacts with it, or only that the search failed.", "notes": ["HCl* is bound differently on the clean face (Cl to 1 Ni), so the two faces' values are of unlike states."], "doubts": ["Some of these results are doubtful; see the notes after them."], "notes_on_the_results": {"doubts": ["SiCl*, with the layer, moves an atom of the slab by about 1.22 Å, so it doesn't simply lie on the face as that was cut.", "In rev-vdW-DF2 1 of 6 starts of SiCl* didn't stay as they were. The lowest of those bonded to a spectator, or changed or pushed off one, 0.83 eV below the given state, which may be short-lived.", "In rev-vdW-DF2 2 of 4 starts of H* didn't stay as they were. The lowest of those bonded to a spectator, or changed or pushed off one, 0.01 eV above the given state.", "In rev-vdW-DF2 1 of 5 starts of HCl* on the clean face didn't stay as they were. The lowest of those became Cl* + H*, 0.93 eV below the given state, which may be short-lived."]}, "run_times": ["a search for a fragment's layers with the learned potential PET-MAD (100 atoms): 3,895 s on 16 vCPUs (AMD EPYC).", "anneals by molecular dynamics, and relaxations with a learned potential, and not DFT (92 atoms): 109 s on one shared H100.", "relaxations with a learned potential, and not DFT (92 atoms): 1 s on one shared H100.", "rev-vdW-DF2 relaxation of a slab in our DFT code, 4 runs (92 atoms): 97 to 104 s each on 16 vCPUs (AMD EPYC).", "rev-vdW-DF2 single point on a slab in our DFT code, with a search for lower electronic states (92 atoms): 378 s on 16 vCPUs (AMD EPYC).", "a search for a fragment's poses with the learned potential PET-MAD (74 atoms): 300 s on 16 vCPUs (AMD EPYC).", "a search for a step's saddles with the learned potential PET-MAD, 2 runs (75 to 95 atoms): 2,607 to 2,739 s each on 16 vCPUs (AMD EPYC).", "a search for a fragment's poses among spectators with the learned potential PET-MAD (94 atoms): 359 s on 16 vCPUs (AMD EPYC)."]}